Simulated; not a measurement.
{"series": "Reduction of W(VI) with n × chloride, at a net charge of −1, to W(V), with a proton for each electron", "what_changes": "the number of ligands, n", "about": "These values are gathered from the members' own records, and the series may have further members that aren't given here. A pair of members is compared in the methods that have both. The methods disagree on it if two put it in opposite orders, each by more than any stated margin, and it's otherwise too close to tell if one is within that margin. Signs are counted likewise. A percentage is null where the mean size is within the margin. Agreement between methods doesn't show that they're right.", "quantities": [{"quantity": "standard potential against the hydrogen electrode, in V, with 12 outer waters", "methods_and_checks": ["Single points in def2-TZVPD and SMD water, with any CCSD(T) in a local approximation (DLPNO) and near its basis limit, on B3LYP-D4's structures and vibrations of the lowest forms that a learned potential proposed, at 25 °C. Any CCSD(T) has ωB97M-V's outer waters. All methods share their arrangements, which scatter by about 6 kJ/mol a solute, so small differences between members may be chance. Against 76 potentials that were measured, or follow from measured constants, ωB97M-V's values with 12 outer waters were 0.20 V off on average (34% of their mean size), with a mean error of +0.12. The other methods' average misses were: PBE0-D3(BJ) 0.19, r²SCAN-D4 0.31, CCSD(T) 0.08 (on 12). Between like-charged cases that differ only in the ion or the ligand, the 104 changes were off by 35% of their measured mean size, and 96% of the 83 of 0.2 V or more had the right sign. Within one oxidation state, the 46 changes were off by 14% of their measured mean size, and 100% of the 35 of 0.2 V or more had the right sign. The check of ωB97M-V, whose marks were 0.3 V, 50% and 85%, was passed."], "members": [{"member": "n = 1", "note": "[WO₂Cl(OH)₂(H₂O)]⁻ + H⁺ + e⁻ ⇌ [WOCl(OH)₃(H₂O)]⁻.", "ωB97M-V": -0.33, "PBE0-D3(BJ)": -0.44, "r²SCAN-D4": -0.76}, {"member": "n = 2", "note": "[WO₂Cl₂(OH)(H₂O)]⁻ + H⁺ + e⁻ ⇌ [WOCl₂(OH)₂(H₂O)]⁻.", "ωB97M-V": -0.13, "PBE0-D3(BJ)": -0.24, "r²SCAN-D4": -0.45}], "agreement": {"margin": 0.05, "all methods": {"on_each_member's_sign": {"agree": 2, "disagree": 0}, "on_each_pair's_order": {"agree": 1, "disagree": 0}}, "PBE0-D3(BJ) against ωB97M-V": {"on_each_member's_sign": {"agree": 2, "disagree": 0}, "on_each_pair's_order": {"agree": 1, "disagree": 0}, "mean_difference": -0.11, "mean_absolute_difference_as_percent_of_the_mean_size": 47.8, "mean_absolute_difference_in_changes_between_members_as_percent_of_their_mean_size": 0.0}, "r²SCAN-D4 against ωB97M-V": {"on_each_member's_sign": {"agree": 2, "disagree": 0}, "on_each_pair's_order": {"agree": 1, "disagree": 0}, "mean_difference": -0.375, "mean_absolute_difference_as_percent_of_the_mean_size": 163.0, "mean_absolute_difference_in_changes_between_members_as_percent_of_their_mean_size": 55.0}}}, {"quantity": "standard potential against the hydrogen electrode, in V, with no outer waters", "methods_and_checks": ["Single points in def2-TZVPD and SMD water, with any CCSD(T) in a local approximation (DLPNO) and near its basis limit, on B3LYP-D4's structures and vibrations of the lowest forms that a learned potential proposed, at 25 °C. Each species' form was chosen by ωB97M-V, allowing for outer waters, and so needn't be its lowest without them, or in another method. Against 76 potentials that were measured, or follow from measured constants, ωB97M-V's values with no outer waters were 0.47 V off on average (83% of their mean size), with a mean error of +0.43. The other methods' average misses were: PBE0-D3(BJ) 0.36, r²SCAN-D4 0.27, LC-ωPBE-D3(BJ) 0.44, CCSD(T) 0.29 (on 12). Between like-charged cases that differ only in the ion or the ligand, the 104 changes were off by 29% of their measured mean size, and 99% of the 83 of 0.2 V or more had the right sign. Within one oxidation state, the 46 changes were off by 18% of their measured mean size, and 100% of the 35 of 0.2 V or more had the right sign. The check of ωB97M-V, whose marks were 0.3 V, 50% and 85%, was missed."], "members": [{"member": "n = 1", "note": "[WO₂Cl(OH)₂(H₂O)]⁻ + H⁺ + e⁻ ⇌ [WOCl(OH)₃(H₂O)]⁻.", "ωB97M-V": -0.37, "PBE0-D3(BJ)": -0.48, "r²SCAN-D4": -0.76, "LC-ωPBE-D3(BJ)": -0.29}, {"member": "n = 2", "note": "[WO₂Cl₂(OH)(H₂O)]⁻ + H⁺ + e⁻ ⇌ [WOCl₂(OH)₂(H₂O)]⁻.", "ωB97M-V": -0.09, "PBE0-D3(BJ)": -0.19, "r²SCAN-D4": -0.46, "LC-ωPBE-D3(BJ)": -0.01}], "agreement": {"margin": 0.05, "all methods": {"on_each_member's_sign": {"agree": 1, "disagree": 0, "too_close_to_tell": 1}, "on_each_pair's_order": {"agree": 1, "disagree": 0}}, "PBE0-D3(BJ) against ωB97M-V": {"on_each_member's_sign": {"agree": 2, "disagree": 0}, "on_each_pair's_order": {"agree": 1, "disagree": 0}, "mean_difference": -0.105, "mean_absolute_difference_as_percent_of_the_mean_size": 45.7, "mean_absolute_difference_in_changes_between_members_as_percent_of_their_mean_size": 3.6}, "r²SCAN-D4 against ωB97M-V": {"on_each_member's_sign": {"agree": 2, "disagree": 0}, "on_each_pair's_order": {"agree": 1, "disagree": 0}, "mean_difference": -0.38, "mean_absolute_difference_as_percent_of_the_mean_size": 165.2, "mean_absolute_difference_in_changes_between_members_as_percent_of_their_mean_size": 7.1}, "LC-ωPBE-D3(BJ) against ωB97M-V": {"on_each_member's_sign": {"agree": 1, "disagree": 0, "too_close_to_tell": 1}, "on_each_pair's_order": {"agree": 1, "disagree": 0}, "mean_difference": 0.08, "mean_absolute_difference_as_percent_of_the_mean_size": 34.8, "mean_absolute_difference_in_changes_between_members_as_percent_of_their_mean_size": 0.0}}}]}